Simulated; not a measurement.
{"formula": "PtSbP", "space_group": "P2_1/c", "property": "orbital make-up of the electronic states", "method": {"name": "r²SCAN, with Löwdin's projections of the states", "program": "our DFT code", "known_error": "In our tests on 61 crystals, our DFT code and VASP agreed within 0.05 eV on a centre and 1 point on a share nine times in ten, but another choice of orbitals often changes a share by 10 to 60% of itself, and typically moves a centre by 0.1 eV, or by 0.3 for an early metal's d and 0.7 for a metal's p."}, "notes": ["Our DFT code projects the states on free atoms' orbitals, made orthogonal by Löwdin's method, and our own script averages over energy, so counts and shares are approximate.", "A shell's centre is the mean energy of the middle 80% of its filled states, over all its element's atoms, and its marks are the means around their 10% and 90% points. Its count includes its share of the bonds, so a formally empty shell has one too.", "Energies are from the Fermi level, and states are counted down to −12 eV, or −17 for Sb 5s, Sb 5p and P 3p. A shell may have gaps between its marks, so its centre is a mean and needn't be a level. Weight in a distant band can pull a mark far out, and the centre too.", "Densities of states are of both spins, and are converged to about 5%, except beside narrow peaks and in dips. Those at the Fermi level are averaged over about 0.1 eV, so beside a steep edge they take in its tail.", "The rest of the states lies in shells that aren't named, such as most elements' outer s, or in no orbital, as between the atoms. Most metals' empty p shells aren't projected on, so their neighbours' counts and shares take in part of that weight.", "These states are calculated without spin–orbit coupling, which would split Pt 5d and Sb 5p."], "caution": "The crystal's structure or ground state is in some doubt; see the notes after the results.", "values": {"filled_shells": {"Pt 5d": {"electrons_per_atom": 8.7, "centre_eV": -4.71, "lower_mark_eV": -6.7, "upper_mark_eV": -2.9}, "Sb 5s": {"electrons_per_atom": 1.7, "centre_eV": -9.89, "lower_mark_eV": -12.7, "upper_mark_eV": -4.2}, "Sb 5p": {"electrons_per_atom": 3.2, "centre_eV": -4.0, "lower_mark_eV": -8.5, "upper_mark_eV": -1.2}, "P 3p": {"electrons_per_atom": 3.6, "centre_eV": -4.3, "lower_mark_eV": -7.7, "upper_mark_eV": -1.3}}, "states_at_the_fermi_level_per_eV_per_atom": 0.08, "mean_states_per_eV_per_atom_in_ranges_from_the_fermi_level": {"−1.5 to 0 eV": 0.27, "−0.3 to 0 eV": 0.078, "0 to 0.3 eV": 0.076, "0 to 1.5 eV": 0.31}, "shares_at_the_fermi_level_percent": {"P 3p": 29, "Sb 5p": 28, "Pt 5d": 22, "Sb 5s": 8, "the rest": 14}, "states_at_the_fermi_level_per_eV_per_atom_of_its_element": {"Pt 5d": 0.053, "Sb 5s": 0.018, "Sb 5p": 0.068, "P 3p": 0.07}}, "structure": {"cell": {"a": 6.307, "b": 6.125, "c": 6.3, "beta": 103.03}, "sites": [["Pt", "4e", 0.2271, 0.0187, 0.2416], ["Sb", "4e", 0.3455, 0.6197, 0.154], ["P", "4e", 0.1386, 0.125, 0.8603]], "relaxed_in": "r²SCAN", "starting_structure": "a calculated one from the Alexandria database"}, "ground_state": {"method": "r²SCAN", "program": "our DFT code", "energy_above_hull_meV_per_atom": 104, "magnetic_order": "none"}, "notes_on_the_results": {"notes": ["Within 1.5 eV of the Fermi level the density of states, per eV and atom and averaged over about 0.1 eV, is highest (0.53) at +1.25 eV. Within 1.5 eV of the Fermi level it is lowest (0.070) at −0.10 eV.", "The remaining notes are on the crystal's structure and ground state.", "Another structure of this formula, one built by analogy with a form of PtBiSb, in space group P2_13, lies 22 meV per atom below the crystal."]}, "run_times": {"this_property": ["Our DFT code, r²SCAN single point with density of states (12 atoms, 6×6×6 k-mesh, 11×11×11 k-mesh for the density of states): 87 s on 16 vCPUs (Intel Xeon)."]}}